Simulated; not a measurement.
{"title": "HF breaking the Si–O back bond of (*O)₃Si(OH), with NH₃ as the proton's relay, on amorphous SiO₂ with 1.4 free OH per nm², at site 2", "sort": "cleavage of a back bond", "process": "chemical etching, by neutral molecules or atoms in a vacuum, with no ions, light or solvent", "equation": "(*O)₃Si(OH) + HF(g) + NH₃(g) → (*O)₂SiF(OH) + *OH + NH₃(g)", "notation": "A star marks an atom that is bound to the rest of the solid, a dot a dangling bond, and (g) one molecule or atom in the gas.", "surface": "amorphous SiO₂ with 1.4 free OH per nm². The values are those of this slab's site 2 alone, and a glass's other sites can differ widely, even with the same formula.", "molecules": ["HF, hydrogen fluoride", "NH₃, ammonia"], "series": [{"series": "A molecule breaks one of a surface atom's bonds (the etchant: HF; the surface: amorphous SiO₂ with 1.4 free OH per nm²; the site: 2; the bond: to *O (a back bond); the atom's end groups: (OH); the atom's bonds to the solid: 3)", "what_changes": "the proton's relay", "here": "NH₃"}, {"series": "A molecule breaks one of a surface atom's bonds (the etchant: HF; the proton's relay: NH₃; the surface: amorphous SiO₂ with 1.4 free OH per nm²; the site: 2; the bond: to *O (a back bond); the atom's bonds to the solid: 3)", "what_changes": "the atom's end groups", "here": "(OH)"}, {"series": "A molecule breaks one of a surface atom's bonds (the etchant: HF; the proton's relay: NH₃; the atom's end groups: (OH); the atom's bonds to the solid: 3; the kind of bond: one to the solid)", "what_changes": "the surface and its site, and where an atom has unlike bonds the one that breaks", "here": "amorphous SiO₂ with 1.4 free OH per nm²; site 2; (*O)₃Si(OH); bond to *O (a back bond)"}], "method": {"slab": "The slab was cut from a glass that the learned potential PET-MAD-S 1.6 quenched from the melt, and that r²SCAN+rVV10 relaxed to zero stress. Its lower part is held, and the cut bonds there are capped with H or OH. That potential chose which silanols to condense, and annealed the top, and r²SCAN+rVV10 then chose among several forms. For this record DFT relaxed all but the 34 held atoms of the slab's 95 (Si₂₉H₈O₅₈), in a periodic cell of 12.05 by 12.04 Å at 91° (1.45 nm²) that is 27.5 Å high. The cell's sides and the held atoms' places were set beforehand, with our DFT code, another plane-wave PAW code.", "dft": "Plane-wave PAW DFT in VASP 6.6.1, with a cutoff of 500 eV, the Γ point alone, Gaussian smearing of 0.01 eV and a dipole correction. Each gas is one molecule in a box, at the same cutoff. The PAW datasets are VASP's F_GW_new, H_GW, N_GW_new, O_GW_new and Si, whose projectors are applied in real space on slabs. Structures were converged on r²SCAN+rVV10's own forces, to 0.03 eV/Å unless a doubt says otherwise, by our optimiser, in which a learned potential only chooses the next point. Each energy is then a single point from a fresh start, with its total moment held at a whole number. Where a closed shell on a slab had orbitals that polarise easily, or a narrow gap, a start with opposed moments was tried too, and a triplet if that won, if the gap was narrow or, in r²SCAN+rVV10, if one atom had filled and empty levels close together. A molecule with a small gap was tried at other total moments. Other methods began from r²SCAN+rVV10's moments, and on a slab kept an open shell's total. The lowest state is given, and that search can miss a lower one. The values in HSE06-D3(BJ), rev-vdW-DF2 and RPBE are such single points on r²SCAN+rVV10's structures, and not those methods' own minima or saddles. RPBE has no dispersion term, so can put a state that dispersion binds, as it does a large adsorbed molecule, far too high. Short launches in RPBE start each run, seed its spins, and print the charges of r²SCAN+rVV10's orbitals, which they then hold still. Their energies and forces, of which VASP can warn, aren't used. HSE06's exact exchange is on VASP's coarser grid (PRECFOCK = Fast), which by an estimate puts about 1% of such cases off by 0.02 to 0.05 eV, or over 10% of a small value.", "search": "Paths were searched with the potential PET-MAD (PET-MAD-S 1.6, learned from r²SCAN without spin), with D3(BJ) added. From 3 choices of reacting atoms it relaxed 249 poses with the bonds half made, tried to climb from 28 of them to saddles, and drove the bonds from 16 other starts, and found 15 paths, repeats included. 9 of the lowest paths were then tried in DFT. The record gives one that runs downhill from the gas if there is one, and otherwise the lowest, preferring those without side reactions. Each saddle has a negative curvature in DFT, and was followed down on both sides. A lower path, or another reaction altogether, may exist. Any barrier between the gas and the path's start wasn't searched for in DFT. Beside those counts, a second search from 40 new starts, with another learned potential, offered DFT two further paths. The lowest product was also sought by a second search, from new starts. Adsorbed forms were then sought again, by 236 relaxations on PET-MAD, this time also keeping those in which a proton passes to a base. DFT relaxed none of the new forms. DFT also relaxed an adsorbed form that an earlier search had met on this surface, for this step or another. That gave the adsorbed complex.", "clusters": "A value “on a cluster” is the slab's in HSE06-D3(BJ), plus the named method's less HSE06-D3(BJ)'s on H14FNO12Si6, which is cut from each structure around the reacting atoms, with H on its 9 cut bonds. A gas is its own cluster. Those runs are PySCF's, all-electron and scalar-relativistic (X2C), with density fitting and no counterpoise correction. The functionals are in x2c-TZVPPall with added diffuse functions, and the VV10 and rVV10 terms are evaluated on densities that were converged without them. Whatever the cluster leaves out, such as most of a molecule's binding by dispersion, stays the hybrid's. As a test of the cut, the change from r²SCAN+rVV10 to HSE06-D3(BJ) in the barrier differs by 0.03 eV between cluster and slab, or 3% of that value. In six steps of deposition, ωB97M-V's values on a cluster lay a mean 0.07 eV (6%) from its values on the whole slab in our DFT code, mostly binding more, and 0.19 eV (25%) for one adsorption.", "zero_point_terms": "They are harmonic, from the vibrations of 13 atoms at and around the reacting bonds, with all the others held. DFT's are from central differences of 0.03 Å, which soften the turning of an X–H, so that a free H₂'s or HF's reads up to about 200i cm⁻¹. "}, "known_errors": ["Where 17 saddles from the same search were set against experiments, mostly for small molecules on silicon and metals, r²SCAN+rVV10's energy from the gas was off by 0.38 eV on average (70% of their mean size), and too low in 16. Against seven measured activation energies of eliminations from silanes, halodisilanes and germanes in the gas, r²SCAN+rVV10 with zero-point terms was off by 0.18 eV on average (8%), and missed our mark on the changes between like reactions (0.28 eV off, or about 100% of their mean size). On those molecules ωB97M-V (7%) and CCSD(T) (5%) met our marks. The highest step of one atom's removal didn't predict the measured activation energies of eight whole etches of Si and SiO₂, and missed our mark. Three of those, all by halogens or their atoms, had a stage for which no path to a stable product was found, and the other five were off by 0.8 eV on average (about 80%). These checks, and any counts of repeated searches, are from calculations in our DFT code, another code. The quickest 26 of 28 steps that were searched afresh in both codes had the same sort of outcome, though in one a search found only a part of the path. Their r²SCAN+rVV10 barriers and other energies differed by a mean 0.018 eV (under 2%), and by at most 0.05 eV but for two reaction energies (0.13 and 0.28 eV), whose searches probably found different products. The other 2 weren't compared.", "In a random 44 steps with a whole barrier, a harder search from another seed moved that by a mean 0.04 eV (3%), and lowered no highest saddle by over 0.05 eV, but in two it found only a barrier 0.3 or 0.5 eV (5 or 48%) higher. Of eight with a partial or stray path, it lowered one by 1.05 eV (75% of those barriers' mean). Of 11 with no barrier, it gave a saddle in one. ", "Energies are electronic ones, extrapolated to no smearing, with no zero-point, thermal or entropy terms and no spin–orbit coupling. They hold for this slab and coverage, and the slab's size wasn't varied for this case.", "A lower adsorbed form may still lie nearby. "], "doubts": ["This is one patch of 1.5 nm² of one glass, whose sites differ from each other and from other patches'. It has strained small rings, and hollows about 5 Å deep. Its two silanols are a vicinal pair, with no hydrogen bond. One top Si is strongly flattened, and may be unusually reactive.", "Some of these results are doubtful; see the notes after them."], "reacting_bonds": {"mechanism_searched": "The reacting Si atom gains F, and the O atom from which it parts gains H. The proton goes by way of NH₃, which takes it and gives up one of its own.", "site_and_mechanism": "by a relay", "bonds_to_form": ["Si72–F96", "N98–H97", "O93–H99"], "bonds_to_break": ["F96–H97", "N98–H99", "Si72–O93"]}, "outcome": "Two saddles were found on the path.", "values": [{"quantity": "barrier", "definition": "The energy of saddle 1 less that of the adsorbed complex. It's the path's largest rise from a minimum to a later saddle. The path itself starts 1.07 eV above the latter, and no barrier between those two was calculated.", "eV": {"r²SCAN+rVV10": 1.11, "HSE06-D3(BJ)": 1.26, "rev-vdW-DF2": 1.08, "RPBE": 1.37, "ωB97M-V on a cluster": 1.19}}, {"quantity": "saddle's energy from the gas", "definition": "The energy of saddle 1 less that of the reactants apart. It's negative where the saddle lies below the gas's level.", "eV": {"r²SCAN+rVV10": -1.06, "HSE06-D3(BJ)": -0.79, "rev-vdW-DF2": -0.89, "RPBE": 0.22, "ωB97M-V on a cluster": -0.81}}, {"quantity": "reverse barrier", "definition": "The energy of saddle 1 less that of the path's end. It's the largest such rise on the way back from the path's end.", "eV": {"r²SCAN+rVV10": 1.98, "HSE06-D3(BJ)": 2.08, "rev-vdW-DF2": 1.77, "RPBE": 2.25, "ωB97M-V on a cluster": 1.99}}, {"quantity": "adsorption energy", "definition": "The energy of the adsorbed complex less that of the reactants apart. It's negative where the gas binds, before it reacts. Only places near the reacting sites were searched.", "eV": {"r²SCAN+rVV10": -2.17, "HSE06-D3(BJ)": -2.05, "rev-vdW-DF2": -1.98, "RPBE": -1.15, "ωB97M-V on a cluster": -2.0}}, {"quantity": "reaction energy", "definition": "The energy of the products apart less that of the reactants apart. It's negative where the step releases energy. The surface after was relaxed from this path's end, and may not be in its lowest form.", "eV": {"r²SCAN+rVV10": -2.25, "HSE06-D3(BJ)": -2.13, "rev-vdW-DF2": -1.91, "RPBE": -1.61, "ωB97M-V on a cluster": -2.13}}, {"quantity": "reaction energy to the lowest product found", "definition": "The same equation's energy, to the lowest product of a separate search over sites and conformers, which a learned potential proposed and DFT relaxed. No path to that product was calculated. This case's series take this value. Its route or site: by a relay. In it Si72 is bonded to O91, F96, O60 and O70; O93 is bonded to H99 and Si74; F96 is bonded to Si72; H99 is bonded to O93.", "eV": {"r²SCAN+rVV10": -2.32, "HSE06-D3(BJ)": -2.21, "rev-vdW-DF2": -1.98, "RPBE": -1.67}, "agreement": "The slab's 3 methods with dispersion agree on the sign, and span 0.34 eV, or 15% of r²SCAN+rVV10's value. RPBE, without dispersion, has the same sign as r²SCAN+rVV10."}, {"quantity": "reaction energy before anything leaves", "definition": "The energy of the path's end less that of the reactants apart.", "eV": {"r²SCAN+rVV10": -3.03, "HSE06-D3(BJ)": -2.87, "rev-vdW-DF2": -2.67, "RPBE": -2.02, "ωB97M-V on a cluster": -2.81}}, {"quantity": "desorption energy of what leaves", "definition": "The energy of the products apart less that of the path's end. It includes the surface's relaxation afterwards, and no barrier to it was searched for.", "eV": {"r²SCAN+rVV10": 0.79, "HSE06-D3(BJ)": 0.73, "rev-vdW-DF2": 0.76, "RPBE": 0.41, "ωB97M-V on a cluster": 0.67}}], "notes": ["Where two minima follow each other on the path, the saddle between them wasn't located. They can differ in conformation or in bonding.", "The first search's path had its top at -1.05 eV from the reactants apart in r²SCAN+rVV10, and a saddle at which none of the step's bonds was clearly changing. So the search was repeated from another seed. That gave a path whose saddles and end reach -1.59 eV, and whose reaction energy, with any further reactions, is -2.25 eV. It was less sound or not clearly better, so this record gives the first. The first's reaction energy is -2.25 eV."], "states": {"about": "All of these are r²SCAN+rVV10's, unless a key names another method. An atom's number is its place in the cell, and a bonded neighbour is any atom within about 1.3 times the sum of the covalent radii, which at a saddle can be a mere contact. Energies count from the surface before the step, with any arriving gas far away. An imaginary wavenumber is from DFT's curvature along a direction that the optimiser's model gave, so its size is roughly a lower limit. Stiff vibrations are the harmonic ones above 1300 cm⁻¹, of the atoms around the reacting bonds alone. A slab's gap and edges are those of the whole thin slab at its k-points, surface states and underside included, so they aren't the material's own. Where a molecule has no bound empty level, its LUMO is a state of its box. The dipole is the whole cell's, and is positive where its positive end is on top. Bader's charges are from VASP's smooth valence density, in basins that critic2 found, and in tests lay up to 0.23 e from those of our DFT code (about 6% of Si's, and 10% of H's). ", "in_order": [{"state": "the surface before the step", "is": "a minimum", "lengths_Å": {"Si72–O93": 1.66}, "stiff_vibrations_per_cm": [3859], "bonded_neighbours_Å": {"Si72": "O91 1.62, O60 1.64, O70 1.64, O93 1.66", "O93": "Si74 1.64, Si72 1.66"}, "bader_charges_e": {"Si72": 3.24, "O93": -1.61}, "gap_eV": {"r²SCAN+rVV10": 5.78, "HSE06-D3(BJ)": 6.89}, "band_edges_from_the_vacuum_eV": {"r²SCAN+rVV10": {"highest_filled": -8.0, "lowest_empty": -2.22}, "HSE06-D3(BJ)": {"highest_filled": -8.95, "lowest_empty": -2.05}}, "dipole_e_Å": -0.42, "angles_deg": {"Si72–O93–Si74": 143}}, {"state": "the first arriving gas", "is": "a molecule of HF", "lengths_Å": {"F96–H97": 0.92}, "stiff_vibrations_per_cm": [4055], "bonded_neighbours_Å": {"F96": "H97 0.92", "H97": "F96 0.92"}, "bader_charges_e": {"F96": -0.77, "H97": 0.77}, "homo_lumo_gap_eV": {"r²SCAN+rVV10": 9.72, "HSE06-D3(BJ)": 10.73}}, {"state": "the second arriving gas", "is": "a molecule of NH₃", "lengths_Å": {"N98–H99": 1.01}, "stiff_vibrations_per_cm": [1663, 1665, 3449, 3570, 3574], "bonded_neighbours_Å": {"N98": "H100 1.01, H99 1.01, H101 1.01", "H99": "N98 1.01"}, "bader_charges_e": {"N98": -1.23, "H99": 0.41}, "homo_lumo_gap_eV": {"r²SCAN+rVV10": 6.21, "HSE06-D3(BJ)": 6.75}}, {"state": "the adsorbed complex", "is": "a minimum off the path, the lowest that was found with the gas whole, which may lie at another site", "energy_eV": -2.17, "lengths_Å": {"N98–H97": 3.18, "F96–H97": 0.97, "N98–H99": 1.03, "N98–Si74": 1.88, "H97–O93": 1.54}, "stiff_vibrations_per_cm": [1371, 1634, 1642, 2996, 3232, 3450, 3517, 3818], "bonded_neighbours_Å": {"Si74": "O63 1.66, O78 1.67, O77 1.76, O93 1.82, N98 1.88", "O93": "Si72 1.63, Si74 1.82", "F96": "H97 0.97", "H97": "F96 0.97", "N98": "H100 1.02, H101 1.02, H99 1.03, Si74 1.88", "H99": "N98 1.03"}, "bader_charges_e": {"Si74": 3.21, "O93": -1.59, "F96": -0.81, "H97": 0.76, "N98": -1.49, "H99": 0.56, "sum over the atoms from the gas": 0.04}, "gap_eV": {"r²SCAN+rVV10": 5.73, "HSE06-D3(BJ)": 6.78}, "dipole_e_Å": 0.01, "other_bonds_since_the_reactants": "Si74–N98 formed"}, {"state": "the path's start", "is": "a minimum", "energy_eV": -1.1, "lengths_Å": {"Si72–F96": 2.78, "N98–H97": 1.41, "O93–H99": 4.38, "F96–H97": 1.06, "N98–H99": 1.01, "Si72–O93": 1.67}}, {"state": "saddle 1", "is": "a saddle", "energy_eV": -1.06, "lengths_Å": {"Si72–F96": 2.62, "N98–H97": 1.3, "O93–H99": 3.66, "F96–H97": 1.12, "N98–H99": 1.01, "Si72–O93": 1.67}, "angles_deg": {"H97–F96–Si72": 121, "O93–Si72–F96": 76, "F96–H97–N98": 176, "H99–N98–H97": 109, "N98–H99–O93": 98, "Si72–O93–H99": 108}, "stiff_vibrations_per_cm": [1444, 1472, 1645, 1657, 3439, 3565, 3579, 3853], "bonded_neighbours_Å": {"Si72": "O91 1.63, O60 1.65, O70 1.66, O93 1.67", "O93": "Si74 1.63, Si72 1.67", "F96": "H97 1.12", "H97": "F96 1.12, N98 1.30", "N98": "H99 1.01, H100 1.01, H101 1.01, H97 1.30", "H99": "N98 1.01"}, "bader_charges_e": {"Si72": 3.24, "O93": -1.6, "F96": -0.8, "H97": 0.65, "N98": -1.27, "H99": 0.47}, "gap_eV": {"r²SCAN+rVV10": 5.51, "HSE06-D3(BJ)": 6.59}, "dipole_e_Å": 0.01, "other_bonds_since_the_reactants": "O50–Si71 formed"}, {"state": "intermediate 1", "is": "a minimum", "energy_eV": -1.63, "lengths_Å": {"Si72–F96": 1.69, "N98–H97": 1.02, "O93–H99": 4.87, "F96–H97": 2.41, "N98–H99": 1.01, "Si72–O93": 1.81}, "other_bonds_since_the_reactants": "O50–Si71 formed"}, {"state": "intermediate 2", "is": "a minimum", "energy_eV": -1.52, "lengths_Å": {"Si72–F96": 1.69, "N98–H97": 1.05, "O93–H99": 2.8, "F96–H97": 2.2, "N98–H99": 1.02, "Si72–O93": 1.82}, "other_bonds_since_the_reactants": "O50–Si71 formed"}, {"state": "saddle 2", "is": "a saddle", "energy_eV": -1.45, "lengths_Å": {"Si72–F96": 1.64, "N98–H97": 1.03, "O93–H99": 1.62, "F96–H97": 2.57, "N98–H99": 1.08, "Si72–O93": 2.12}, "angles_deg": {"H97–F96–Si72": 118, "O93–Si72–F96": 79, "F96–H97–N98": 81, "H99–N98–H97": 100, "N98–H99–O93": 158, "Si72–O93–H99": 88}, "bonded_neighbours_Å": {"Si72": "F96 1.64, O60 1.64, O91 1.65, O70 1.73, O93 2.12", "O93": "Si74 1.60, Si72 2.12", "F96": "Si72 1.64", "H97": "N98 1.03", "N98": "H100 1.01, H97 1.03, H101 1.03, H99 1.08", "H99": "N98 1.08"}, "bader_charges_e": {"Si72": 3.23, "O93": -1.53, "F96": -0.86, "H97": 0.54, "N98": -1.34, "H99": 0.58}, "gap_eV": {"r²SCAN+rVV10": 5.55, "HSE06-D3(BJ)": 6.5}, "dipole_e_Å": 0.39, "other_bonds_since_the_reactants": "O50–Si71 formed"}, {"state": "the path's end", "is": "a minimum", "energy_eV": -3.03, "lengths_Å": {"Si72–F96": 1.6, "N98–H97": 1.02, "O93–H99": 1.04, "F96–H97": 3.2, "N98–H99": 1.6, "Si72–O93": 3.39}, "stiff_vibrations_per_cm": [1354, 1646, 1664, 2440, 3430, 3458, 3534, 3579], "bonded_neighbours_Å": {"Si72": "F96 1.60, O91 1.60, O60 1.61, O70 1.63", "O93": "H99 1.04, Si74 1.60", "F96": "Si72 1.60", "H97": "N98 1.02", "N98": "H100 1.01, H97 1.02, H101 1.02", "H99": "O93 1.04"}, "bader_charges_e": {"Si72": 3.25, "O93": -1.5, "F96": -0.86, "H97": 0.45, "N98": -1.28, "H99": 0.67}, "gap_eV": {"r²SCAN+rVV10": 5.91, "HSE06-D3(BJ)": 6.98}, "dipole_e_Å": 0.04}, {"state": "the surface after the step", "is": "a minimum", "lengths_Å": {"Si72–F96": 1.59, "O93–H99": 0.96, "Si72–O93": 3.43}, "stiff_vibrations_per_cm": [3646, 3830], "bonded_neighbours_Å": {"Si72": "F96 1.59, O91 1.60, O60 1.62, O70 1.62", "O93": "H99 0.96, Si74 1.63", "F96": "Si72 1.59", "H99": "O93 0.96"}, "bader_charges_e": {"Si72": 3.25, "O93": -1.44, "F96": -0.85, "H99": 0.66}, "gap_eV": {"r²SCAN+rVV10": 6.0, "HSE06-D3(BJ)": 7.11}, "band_edges_from_the_vacuum_eV": {"r²SCAN+rVV10": {"highest_filled": -7.65, "lowest_empty": -1.65}, "HSE06-D3(BJ)": {"highest_filled": -8.58, "lowest_empty": -1.48}}, "dipole_e_Å": -0.14}, {"state": "the leaving gas", "is": "a molecule of NH₃", "lengths_Å": {"N98–H97": 1.01}, "stiff_vibrations_per_cm": [1661, 1662, 3443, 3564, 3565], "bonded_neighbours_Å": {"H97": "N98 1.01", "N98": "H101 1.01, H100 1.01, H97 1.01"}, "bader_charges_e": {"H97": 0.39, "N98": -1.2}, "homo_lumo_gap_eV": {"r²SCAN+rVV10": 6.21, "HSE06-D3(BJ)": 6.76}}]}, "structures": {"about": "Positions in Å of the reacting groups and the atoms that hold them, with the vacuum along +z. The minima and saddles are r²SCAN+rVV10's. The slab is periodic in its plane, so two bonded atoms may be printed a cell apart.", "the path's start": "O60 8.11 5.88 13.14; O70 9.77 6.32 15.16; Si72 8.30 5.67 14.77; Si74 7.60 2.64 14.76; O91 7.20 6.57 15.57; O93 7.88 4.15 15.32; F96 10.36 3.93 14.08; H97 11.07 3.34 14.57; N98 12.09 2.59 15.19; H99 11.78 2.34 16.13; H100 12.33 1.74 14.69; H101 12.91 3.18 15.28", "saddle 1": "O60 8.09 5.87 13.13; O70 9.74 6.31 15.16; Si72 8.27 5.65 14.75; Si74 7.44 2.66 14.67; O91 7.20 6.57 15.55; O93 7.76 4.14 15.28; F96 10.20 4.01 14.03; H97 10.71 3.36 14.79; N98 11.37 2.67 15.67; H99 10.72 2.28 16.35; H100 11.86 1.91 15.22; H101 12.02 3.30 16.13", "saddle 2": "O60 7.94 5.88 13.12; O70 9.71 6.75 14.94; Si72 8.42 5.62 14.66; Si74 7.24 2.58 14.72; O91 7.43 6.36 15.74; O93 7.39 3.97 15.50; F96 9.51 4.42 14.43; H97 9.76 2.65 16.28; N98 9.61 3.48 16.87; H99 8.63 3.79 16.52; H100 9.61 3.23 17.85; H101 10.33 4.18 16.65", "the path's end": "O60 8.14 5.98 13.03; O70 9.81 6.87 14.95; Si72 8.65 5.79 14.55; Si74 7.28 2.21 14.97; O91 7.47 5.87 15.63; O93 7.05 3.27 16.15; F96 9.37 4.37 14.58; H97 9.75 2.63 17.24; N98 9.30 3.50 17.49; H99 7.89 3.38 16.75; H100 9.31 3.59 18.50; H101 9.89 4.24 17.10"}, "notes_on_the_results": {"doubts": ["The path's start lies 1.07 eV above the adsorbed complex. No path up to it was converged, so a higher saddle may lie there.", "At saddle 1 none of the step's own bonds is clearly forming or breaking: each is either well beyond a bond's length or little changed by the unstable mode, in which Si71 moves most. So it's either a very loose saddle or that of another motion on the way, such as a group's turning. Values that rest on it are this path's, and a better path may lie lower.", "In the adsorbed complex a molecule is bonded to Si74, away from the reacting bond. The gas binds there by 2.17 eV in r²SCAN+rVV10, so much of a barrier that counts from there may be its release."]}, "run_times": ["search for the lowest product with the learned potential PET-MAD and D3(BJ), 2 runs (97 to 101 atoms): 463 to 610 s each on 16 vCPUs (AMD EPYC, Intel Xeon).", "search for the step's paths with the learned potential PET-MAD and D3(BJ), 2 runs (101 atoms): 11,382 to 12,505 s each on 16 vCPUs (AMD EPYC).", "starts for a second search with the learned potential PET-MAD and D3(BJ), 2 runs (101 atoms): 349 to 471 s each on 8 vCPUs (AMD EPYC).", "searches for saddles and their ends with a learned potential, and not DFT, 2 runs (101 atoms): 159 to 180 s each on one shared H100.", "single points on a second search's paths with the learned potential PET-MAD and D3(BJ), 2 runs (101 atoms): 190 to 241 s each on 4 vCPUs (AMD EPYC).", "first guesses at the step's saddles with the learned potential PET-MAD and D3(BJ) (97 atoms): 300 s on 16 vCPUs (Intel Xeon).", "relaxations with a learned potential, and not DFT (97 atoms): 38 s on one shared H100.", "checks of the proposed structures with the learned potential PET-MAD and D3(BJ) (97 atoms): 22 s on 8 vCPUs (AMD EPYC).", "search for adsorbed complexes with the learned potential PET-MAD and D3(BJ), 2 runs (101 atoms): 927 to 964 s each on 16 vCPUs (AMD EPYC, Intel Xeon).", "single points of a molecule or a capped cluster in HSE06-D3(BJ), ωB97M-V, r²SCAN+rVV10, in a triple-zeta basis, in PySCF (28 atoms): 394 s on 16 vCPUs (AMD EPYC).", "single points of a molecule or a capped cluster in HSE06-D3(BJ), ωB97M-V, r²SCAN+rVV10, in a triple-zeta basis, in PySCF, 3 runs (2 to 4 atoms): 8 to 16 s each on 8 vCPUs (AMD EPYC).", "single points of a molecule or a capped cluster in HSE06-D3(BJ), ωB97M-V, r²SCAN+rVV10, in a triple-zeta basis, in PySCF, 5 runs (30 to 34 atoms): 310 to 516 s each on 32 vCPUs (AMD EPYC, Intel Xeon)."]}